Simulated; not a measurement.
{"formula": "Pd4Au3Bi", "space_group": "I4/mmm", "property": "band gap", "method": {"name": "HSE06, without phonons or spin–orbit coupling, but for the values that name the coupling", "program": "dft", "known_error": "In our tests HSE06 closed several narrow gaps, of up to 0.3 eV, and an optical one of 0.75 eV. A zero can also be false where the real crystal has a lower symmetry."}, "caution": "The crystal's structure or ground state is in some doubt; see the notes after the results.", "values": {"band_gap_eV": 0.0, "band_gap_with_spin_orbit_eV": 0.0}, "structure": {"cell": {"a": 4.806, "c": 11.886}, "sites": [["Pd", "8g", 0, 0.5, 0.1257], ["Au", "2a", 0, 0, 0], ["Au", "4e", 0, 0, 0.243], ["Bi", "2b", 0, 0, 0.5]], "relaxed_in": "r²SCAN", "starting_structure": "a calculated one from the Alexandria database"}, "ground_state": {"method": "r²SCAN", "program": "dft", "energy_above_hull_meV_per_atom": 15, "band_gap_eV": 0.0, "band_gap_with_spin_orbit_eV": 0.0, "magnetic_order": "none"}, "notes_on_the_results": {"notes": ["When HSE06 is made self-consistent with spin–orbit coupling, there is still no gap.", "The remaining notes are on the crystal's structure and ground state.", "The crystal's relaxation moved far from the starting structure."]}, "run_times": {"this_property": ["HSE06 single point with band energies (8 atoms, 147 k-points, bands at 11 k-points): 25 s on 16 vCPUs (Intel Xeon).", "r²SCAN+SOC single point with band energies (8 atoms, 200 k-points, with a search for the band edges over many further k-points): 19 s on 16 vCPUs (AMD EPYC).", "HSE06+SOC single point with band energies (8 atoms, 147 k-points, bands at 4 k-points): 2.9 min on 32 vCPUs (AMD EPYC).", "Together these used 1.7 vCPU-hours."]}}